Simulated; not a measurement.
{"formula": "C7H4O3S", "space_group": "P2_1/c", "property": "relaxed structure and formation energy", "method": {"name": "r²SCAN+rVV10", "program": "dft", "known_error": "On molecular and organic crystals with hydrogen in our tests, none with a Hubbard U, it put 14 formation energies 0.1 eV per atom below their measured enthalpies, and made volumes 5% too small, on average. Its competing phases and elements may have used any of our builds. Put on one zero, their energies agreed within 0.13 meV per atom in nine of ten, but about one magnetic run in fifty ended in another state."}, "notes": ["A learned potential took the relaxation's first steps, and DFT finished it. No distortion of lower symmetry was looked for, except any that an order of spins or orbitals brings, so the crystal may be unstable against one.", "The hull is built from a list of measured and predicted phases of these elements, in the same method. Most of those were relaxed by a learned potential and then loosely by DFT, which in a few left the potential's cell as it was.", "The formation energy leaves out zero-point energy, which matters with so much hydrogen.", "The cohesive energy is relative to free atoms, and not to free molecules.", "An organic compound can lie far above the hull and still keep, since its bonds change only over high barriers.", "The groups are judged by their atoms' distances, and leave out bonds to metals.", "A label such as C1 counts that element's sites, in the structure's order.", "The formation energy is relative to graphite, H₂ molecules, O₂ molecules and orthorhombic S₈.", "Our list of phases has no other structure of this formula, so none was compared.", "In a crystal of molecules, the gap in r²SCAN+rVV10 was typically 35 to 45% narrower than by G₀W₀ in our tests."], "values": {"formation_energy_eV_per_atom": -0.343, "energy_above_hull_meV_per_atom": 222, "cohesive_energy_eV_per_atom": 5.34, "band_gap_eV": 3.41, "gap_is_direct": false, "least_direct_gap_eV": 3.43, "density_g_per_cm3": 1.74, "volume_Å3_per_atom": 10.71, "magnetic_order": "none", "covalent_groups_of_non_metals_per_formula_unit": {"C7H4O3S": 1}, "dimensions_of_bonding": 0, "is_polar": false, "nearest_neighbours_Å": {"H–O": 0.98, "C–H": 1.08, "C–O": 1.22, "C–C": 1.38, "C–S": 1.75}, "neighbours": {"C1, C3 and C6": "1 H at 1.08 Å and 2 C at 1.38 to 1.40 Å (C–C–C 117 to 121°)", "C2": "2 C at 1.39 Å (120° apart) and 1 S at 1.75 Å", "C4 and C5": "2 C at 1.38 to 1.40 Å and 1 O at 1.35 to 1.38 Å", "C7": "2 O at 1.22 and 1.36 Å (120° apart) and 1 S at 1.75 Å", "H1, H2 and H3": "1 C at 1.08 Å", "H4": "1 O at 0.98 Å, facing 1 O at 1.74 Å (O–H···O 176°)", "O1": "1 H at 0.98 Å and 1 C at 1.35 Å", "O2": "2 C at 1.36 and 1.38 Å (113° apart)", "O3": "1 C at 1.22 Å", "S": "2 C at 1.75 Å (90° apart)"}, "lowest_mixture_of_other_formulas": [{"formula": "C", "share_of_atoms": 0.433}, {"formula": "H2O", "space_group": "R-3", "share_of_atoms": 0.4, "formation_energy_eV_per_atom": -1.067, "structure_is_from": "the Materials Project"}, {"formula": "CO2", "space_group": "Pa-3", "share_of_atoms": 0.1, "formation_energy_eV_per_atom": -1.384, "structure_is_from": "the Materials Project"}, {"formula": "S", "share_of_atoms": 0.067}], "energy_above_that_mixture_meV_per_atom": 222}, "structure": {"cell": {"a": 3.697, "b": 10.659, "c": 16.322, "beta": 91.99}, "sites": [["C", "4e", 0.0428, 0.1473, 0.4146], ["C", "4e", 0.0478, 0.1642, 0.8302], ["C", "4e", 0.1035, 0.5938, 0.6082], ["C", "4e", 0.1176, 0.209, 0.3431], ["C", "4e", 0.1107, 0.7188, 0.0238], ["C", "4e", 0.1805, 0.653, 0.5351], ["C", "4e", 0.3347, 0.2273, 0.2146], ["H", "4e", 0.101, 0.0486, 0.4235], ["H", "4e", 0.1645, 0.4953, 0.6169], ["H", "4e", 0.3018, 0.6003, 0.4864], ["H", "4e", 0.3148, 0.7153, 0.9171], ["O", "4e", 0.1884, 0.6588, 0.9539], ["O", "4e", 0.2718, 0.1491, 0.2781], ["O", "4e", 0.4825, 0.1888, 0.1542], ["S", "4e", 0.1828, 0.1199, 0.7328]], "relaxed_in": "r²SCAN+rVV10", "before_relaxation": {"source": "a measured one from the Crystallography Open Database", "space_group": "P2_1/c", "cell": {"a": 3.762, "b": 10.686, "c": 16.447, "beta": 91.42}, "sites": [["C", "4e", 0.0361, 0.1467, 0.4147], ["C", "4e", 0.0449, 0.1661, 0.8309], ["C", "4e", 0.1082, 0.5959, 0.6083], ["C", "4e", 0.1125, 0.2088, 0.344], ["C", "4e", 0.1171, 0.7185, 0.0248], ["C", "4e", 0.1879, 0.6548, 0.5359], ["C", "4e", 0.3317, 0.227, 0.2163], ["H", "4e", 0.0848, 0.0601, 0.4219], ["H", "4e", 0.1574, 0.5095, 0.6161], ["H", "4e", 0.2918, 0.6082, 0.4935], ["H", "4e", 0.302, 0.7093, 0.9239], ["O", "4e", 0.1947, 0.6574, 0.9548], ["O", "4e", 0.269, 0.1479, 0.2793], ["O", "4e", 0.4777, 0.1896, 0.1565], ["S", "4e", 0.1813, 0.121, 0.7344]]}}, "measured": ["Measured at 120 K: a = 3.762 Å, b = 10.686 Å, c = 16.447 Å and β = 91.42° (Byres and Cox, Acta Crystallographica C, 2004; COD 2013936). The relaxed volume is 2.8% smaller. In the measured cell, the relaxed fractional coordinates put every atom but H within 0.05 Å of its measured place, and every H within 0.16 Å. A measured place of H is often rough, above all where it was found with X-rays, which hardly see H and put it too near the atom that it is bonded to."], "notes_on_the_results": {"notes": ["The strongest bonds, judged by their lengths, form separate C₇H₄O₃S groups, and the shortest contact between those is H–O at 1.74 Å. Between atoms other than H it is O–O at 2.72 Å.", "No moments survive from a start with parallel spins.", "The band gap is indirect, from Γ to a point near k = (0.43, 0, −0.33). The least direct gap lies at Γ. Here k is in the reciprocal axes of the conventional cell."]}, "run_times": {"relaxation_and_ground_state": ["The learned potential PET-MAD, first guess at the structure, which DFT may not use (60 atoms): 26 s on 4 vCPUs (AMD EPYC).", "r²SCAN+rVV10 single point (60 atoms, 16 k-points, spin-polarised): 19 s on 16 vCPUs (Intel Xeon).", "r²SCAN+rVV10 relaxation, 3 runs (60 atoms): from 14 s (20 k-points, 2 steps) to 45 s (16 k-points, 12 steps) on 16 vCPUs (Intel Xeon), summing to 98 s.", "r²SCAN+rVV10 single point with band energies, 2 runs (60 atoms, 20 k-points): 8 s (bands at 22 k-points) and 58 s (bands at 55 k-points) on 16 vCPUs.", "Together these used 51 vCPU-minutes."]}}